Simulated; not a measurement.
{"formula": "Na2BaPa2O7", "space_group": "I4/mmm", "property": "refractive index and optical absorption", "method": {"name": "r²SCAN with spin–orbit coupling, by independent particles, with the shift that would give HSE06's gap without the coupling, and without excitons, local fields or phonons", "program": "dft", "known_error": "In our tests it missed 15 measured gaps of compounds of Tl, Pb or Bi by 0.4 eV on average, mostly too low, and eight refractive indices were 4% too high."}, "notes": ["Each transition is smeared by 0.1 eV, which limits how well an onset is placed.", "r²SCAN misplaces the f levels of Pa, so the transitions from or to them are unreliable.", "The remaining notes are on the crystal's structure and ground state.", "Few compounds of Pa have been made, so a missing competing phase is likelier than usual.", "Where empty 5f levels set the gap, that in r²SCAN can be far narrower than a hybrid functional's, and we haven't tested it against measurement.", "With spin–orbit coupling a gap in r²SCAN is usually too narrow, so it needn't be nearer the real one than the gap without."], "values": {"refractive_index_at_long_wavelengths": 1.87, "electronic_permittivity": 3.5, "refractive_index_at_589_nm": 1.9, "refractive_index_at_589_nm_by_polarisation": {"across c": 1.89, "along c": 1.93}, "birefringence_at_long_wavelengths": 0.039, "birefringence_at_589_nm": 0.039, "abbe_number": 38, "onset_of_direct_absorption_at_1_per_μm_eV": 5.12, "onset_above_band_gap_eV": 0.55, "onset_of_direct_absorption_at_10_per_μm_eV": 5.8, "direct_absorption_at_589_nm_per_μm": 0, "efficiency_of_an_ideal_solar_cell_0.5_μm_thick_by_direct_absorption_percent": 0.0}, "structure": {"cell": {"a": 4.398, "c": 20.338}, "sites": [["Na", "4d", 0, 0.5, 0.25], ["Ba", "2a", 0, 0, 0], ["Pa", "4e", 0, 0, 0.391], ["O", "2b", 0, 0, 0.5], ["O", "4e", 0, 0, 0.2901], ["O", "8g", 0, 0.5, 0.0969]], "relaxed_in": "r²SCAN", "starting_structure": "a calculated one from the Alexandria database"}, "ground_state": {"method": "r²SCAN", "program": "dft", "energy_above_hull_meV_per_atom": 7, "magnetic_order": "none"}, "notes_on_the_results": {"notes": ["Every transition is moved up by 1.51 eV, which without the coupling would make the least direct gap 5.12 eV, as in HSE06. The coupling narrows r²SCAN's least direct gap by 0.49 eV, to 3.12 eV, which the shift makes 4.63 eV. It narrows r²SCAN's band gap by 0.55 eV, and the same change turns the 5.12 eV in HSE06 into 4.57 eV.", "Direct absorption that is under 1 per μm, but can still matter in a thick piece, begins at the least direct gap of 4.63 eV.", "The polarisations' onsets lie close together: their spread, from where one reaches 1 per μm to where all do, is 0.01 eV.", "Up to 12 eV, the mean ε₂, smoothed by 0.1 eV, has peaks of 3.5 at 7.0 eV and 4.9 at 9.7 eV.", "Without the coupling, by the same functional and shift, absorption would reach 1 per μm at 5.48 eV, which is 0.36 eV above its band gap of 5.12 eV; the spread between polarisations would be 0.12 eV; the index at 589 nm would be 1.91; the Abbe number would be 37.3; a film's efficiency would be 0.0%."]}, "run_times": {"this_property": ["r²SCAN single point (12 atoms, 64 k-points): 9 s on 4 vCPUs (Intel Xeon).", "HSE06 single point with band energies (12 atoms, 25 k-points, bands at 4 k-points): 52 s on 16 vCPUs (AMD EPYC).", "r²SCAN+SOC single point with band energies (12 atoms, 64 k-points, with a search for the band edges over many further k-points): 16 s on 16 vCPUs (Intel Xeon).", "r²SCAN+SOC single point with independent-particle optics (12 atoms, 72 k-points, 9,000-point k-mesh for the optics, 140 empty bands): 41 min on 32 vCPUs (Intel Xeon).", "r²SCAN single point with independent-particle optics (12 atoms, 72 k-points, 9,000-point k-mesh for the optics, 118 bands): 73 s on 16 vCPUs (Intel Xeon).", "r²SCAN single point with independent-particle optics (12 atoms, 100 k-points, 50-point k-mesh for the optics, 118 bands, k·p interpolation between the k-points): 60 s on 4 vCPUs (Intel Xeon).", "Together these used 22 vCPU-hours."]}}